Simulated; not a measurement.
{"formula": "K3Sm3NpS8", "space_group": "R-3m", "property": "effective masses", "method": {"name": "r²SCAN+rVV10 without spin–orbit coupling or phonons, as the bare bands' conductivity masses, averaged over each edge's carriers at 300 K", "program": "Our DFT code and BoltzTraP2 26.3.1 (and our DFT code for the ground state's spin–orbit coupling)"}, "notes": ["A carrier's mass is the harmonic mean over directions.", "The distance to the next band is the least at one k-point, among the states within 0.1 eV of the edge.", "The masses are averaged over magnetic domains.", "Real 4f levels, which are left out, can lie within the gap, and then take the place of a band edge.", "The moments are held in their order, which a real crystal may have lost at 300 K. Another order, even of nearly the same energy, can halve or double a heavy mass.", "Values are capped at 50 mₑ. A heavier mass is only rough, and the interpolation's noise can make it far too light.", "In reality an actinide's 5f bands are much changed by spin–orbit coupling and by correlation, which are left out, so the figures for any edge that is made of them are only a rough guide.", "The remaining notes are on the crystal's structure and ground state.", "Sm is calculated as trivalent, with its 4f electrons held in the core, so their moment and levels are left out. Its PAW file is pslibrary's, regenerated with an added f projector that was set by agreement with VASP.", "Sm's empty 4f level may really lie below the conduction band, and narrow the gap.", "A partly filled 5f shell has several states in r²SCAN, and a calculation can end in one that is up to 0.1 eV per atom above the lowest, with another gap and another ranking of the magnetic orders.", "The ground state's moments on neptunium are the spins alone, without the orbital moments that spin–orbit coupling brings. The real moments on neptunium, and their order, may be quite different, or they may vanish.", "r²SCAN puts the filled 5f levels of neptunium too high and the empty ones too low, so the real gap may be much wider than r²SCAN's.", "With spin–orbit coupling a gap in r²SCAN+rVV10 is usually too narrow, so it needn't be nearer the real one than the gap without.", "r²SCAN+rVV10 can choose the wrong magnetic order, or give one to a crystal that really has none."], "caution": "Some of these results are doubtful; see the notes after them.", "structure": {"cell": {"a": 8.16, "c": 22.044}, "sites": [["K", "9d", 0.5, 0, 0.5], ["Sm", "9e", 0.5, 0, 0], ["Np", "3a", 0, 0, 0], ["S", "6c", 0, 0, 0.2643], ["S", "18h", 0.1613, 0.8387, 0.0668]], "relaxed_in": "r²SCAN+rVV10", "starting_structure": "a calculated one from the Alexandria database"}, "values": {"electron_mass_mₑ": 4.4, "electron_masses_by_direction_mₑ": {"in the ab plane": 2.9, "along c": "over 50"}, "electron_density_of_states_mass_mₑ": 7.0, "effective_density_of_conduction_states_at_300_K_per_cm3": 4.7e+20, "distance_to_the_next_conduction_band_of_its_spin_eV": 0.04, "hole_mass_mₑ": 8.6, "hole_masses_by_direction_mₑ": {"in the ab plane": 5.9, "along c": "over 50"}, "hole_density_of_states_mass_mₑ": 6.4, "effective_density_of_valence_states_at_300_K_per_cm3": 4e+20, "distance_to_the_next_valence_band_of_its_spin_eV": 0.03}, "ground_state": {"method": "r²SCAN+rVV10", "program": "Our DFT code, and our DFT code for spin–orbit coupling", "energy_above_hull_meV_per_atom": 15, "magnetic_order_without_4f_moments": "antiferromagnetic", "kind_of_order_is_decided_in_this_method": false}, "notes_on_the_results": {"notes": ["Electrons: 2.92 mₑ in the ab plane and 670 along c, with a harmonic mean of 4.37. Their density-of-states mass, with all bands and valleys, is 7.02 mₑ. At the edge's own wavevector, the next band of its spin lies 0.10 eV higher. Among the states within 0.1 eV of the edge, that vertical distance falls to about 0.04 eV.", "Holes: 5.88 mₑ in the ab plane and 99 along c, with a harmonic mean of 8.56. Their density-of-states mass, with all bands and valleys, is 6.38 mₑ. At the edge's own wavevector, the next band of its spin lies 0.06 eV lower. Among the states within 0.1 eV of the edge, that vertical distance falls to about 0.03 eV.", "The gap of these bands, 1.49 eV, is well under HSE06's, 3.00, so their edges may be other states than the real ones, or have other shapes.", "The magnetic cell is twice as large as the crystal's primitive cell. That folds the bands, so the next band can be the same one, brought from another wavevector.", "The remaining notes are on the crystal's structure and ground state.", "The magnetic order is undecided, since the states that were compared may fill their orbitals differently.", "The earlier builds can't add it with PAW files that hold 4f electrons in the core. The runs started from the ground state's moments, but not from its filling of the f orbitals, and may have ended in another. The two runs' gaps are 1.39 eV with the coupling and 1.56 eV without it, and the gap that is given adds that change to the ground state's own. The run with the coupling was started afresh, and also from the state without it. The starts ended within 0.1 meV per atom of each other, and the first is given."], "on_the_method": {"known_error": "We have no test on magnets or on bands as narrow as its electrons' and holes', whose masses depend strongly on the functional, and whose real carriers often hop as small polarons."}}, "run_times": {"this_property": ["Our DFT code, r²SCAN+rVV10 single point with band energies, 5 runs (30 atoms, 60 k-points, spin-polarised): from 8.4 min (bands at 24 k-points) to 16 min (bands at 320 k-points) on 16 vCPUs (Intel Xeon), summing to 65 min.", "BoltzTraP2, band interpolation and Boltzmann transport (30 atoms, 14 bands, 388 irreducible k-points): 6 s on 4 vCPUs (AMD EPYC).", "Together these used 17 vCPU-hours."]}}